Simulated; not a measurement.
{"formula": "ZnTe", "space_group": "F-43m", "property": "the elastic constants, and the bulk, shear and Young's moduli", "method": {"name": "small strains, starting from the crystal as relaxed in MS2", "program": "VASP 6.6.1", "run_in": "MS2", "as_run": ["VASP strained the relaxed crystal, in MS2."], "in_general": "The cell is strained slightly along each independent direction, its atoms are relaxed, and the elastic constants are read from the stresses, in the ground state's own method and magnetic order. The moduli are Hill's means for a dense polycrystal at 0 K. They say how a perfect crystal gives at first, and nothing of when it yields or breaks. Our DFT code, VASP or ABINIT gives the forces and stresses, and our own scripts fit the constants to them. Outside our DFT code they also relax the atoms, and they correct VASP's stress for its cutoff."}, "notes": ["VASP strained the relaxed crystal, in MS2."], "values": {"bulk_modulus_in_GPa": 50, "shear_modulus_in_GPa": 25, "Young's_modulus_in_GPa": 65}, "structure": {"cell": {"a": 6.07}, "sites": [["Zn", "4a", 0, 0, 0], ["Te", "4c", 0.25, 0.25, 0.25]], "relaxed_in": "MS2", "starting_structure": "a measured one from the Crystallography Open Database"}, "notes_on_the_results": {"notes": ["Elastic constants in GPa (atoms relaxed under strains of about 1%): C₁₁ = 71.5, C₁₂ = 39.0, C₄₄ = 34.2.", "A polycrystal, by Hill's mean: bulk modulus 49.8 GPa, shear modulus 25.4 GPa, Young's modulus 65.0 GPa, Poisson's ratio 0.28."]}, "run_times": {"this_calculation": ["The learned potential PET-OMat, finite-difference Hessian to precondition DFT's relaxation, 2 runs (2 atoms): 8 s each on 4 vCPUs (AMD EPYC).", "VASP, MS2 relaxation in a fixed cell for the elastic constants, 2 runs (2 atoms, 7×7×7 k-mesh): 1.8 min (2 steps) and 3.3 min (3 steps) on 4 vCPUs.", "Together these used 22 vCPU-minutes."]}}